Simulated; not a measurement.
{"formula": "La5Sn2Si", "space_group": "Pbam", "property": "relaxed structure and formation energy", "method": {"name": "r²SCAN", "program": "dft", "known_error": "On alloys and other crystals with few anions or none in our tests, it missed measured formation enthalpies by 0.05 eV per atom and volumes by 1.5% on average. Its competing phases and elements may have used any of our builds. Put on one zero, their energies agreed within 0.13 meV per atom in nine of ten, but about one magnetic run in fifty ended in another state."}, "notes": ["A learned potential took the relaxation's first steps, and DFT finished it. No distortion of lower symmetry was looked for, except any that an order of spins or orbitals brings, so the crystal may be unstable against one.", "The values with spin–orbit coupling rest on a further run, with no atom moved and the spins started along c. All the others leave it out.", "The hull is built from a list of measured and predicted phases of these elements, in the same method. Most of those were relaxed by a learned potential and then loosely by DFT, which in a few left the potential's cell as it was.", "The states at the Fermi level are averaged over about 0.1 eV.", "A label such as La1 counts that element's sites, in the structure's order.", "The formation energy is relative to double hcp La, grey Sn and diamond Si.", "r²SCAN puts grey tin, the reference for Sn, about 0.1 eV per atom too far below white tin, the metal (against the real difference in Mehl et al., arXiv:2010.07168). So a metal's formation energy can be about 0.1 eV too high for each Sn atom, as our fit to measured intermetallics also finds, with a wide scatter. That changes its energy above the hull only where elemental Sn is a competing phase.", "r²SCAN can give a metal moments that are too large, or that the real one lacks, and can choose the wrong order."], "caution": "Some of these results are doubtful; see the notes after them.", "values": {"formation_energy_eV_per_atom": -0.788, "energy_above_hull_meV_per_atom": 19, "cohesive_energy_eV_per_atom": 4.64, "band_gap_eV": 0.0, "states_at_fermi_level_per_eV_per_atom": 0.54, "unenhanced_sommerfeld_coefficient_mJ_per_K2_per_mol_of_atoms": 1.27, "density_g_per_cm3": 5.98, "volume_Å3_per_atom": 33.34, "magnetic_order": "ferromagnetic", "kind_of_order_is_decided_in_this_method": false, "net_moment_μB_per_formula_unit": 2.66, "formation_energy_with_spin_orbit_eV_per_atom": -0.791, "band_gap_with_spin_orbit_eV": 0.0, "states_at_fermi_level_with_spin_orbit_per_eV_per_atom": 0.54, "dimensions_of_bonding": 3, "is_polar": false, "nearest_neighbours_Å": {"La–Si": 2.98, "La–Sn": 3.35}, "neighbours": {"La1": "4 Sn at 3.35 Å and 8 La (4 at 3.63, 2 at 4.03 and 2 at 4.05 Å)", "La2": "1 Si at 2.98 Å, 4 Sn (2 at 3.40 and 2 at 3.44 Å) and 4 La (3 at 4.03 and 1 at 4.05 Å)", "La3": "2 Si at 3.05 Å (104° apart), 3 Sn (1 at 3.50, 1 at 3.56 and 1 at 3.68 Å) and 5 La (2 at 3.63, 1 at 3.78 and 2 at 4.03 Å)", "Sn": "9 La at 3.35 to 3.68 Å", "Si": "6 La (2 at 2.98 and 4 at 3.05 Å) [octahedron, angles 76 to 104°]"}, "lowest_mixture_of_other_formulas": [{"formula": "La5Sn3", "space_group": "P6_3/mcm", "share_of_atoms": 0.5, "formation_energy_eV_per_atom": -0.832, "structure_is_from": "the Materials Project"}, {"formula": "La5SnSi2", "space_group": "I4/mcm", "share_of_atoms": 0.5, "formation_energy_eV_per_atom": -0.744, "structure_is_from": "Alexandria"}], "energy_above_that_mixture_meV_per_atom": -1}, "structure": {"cell": {"a": 8.493, "b": 13.092, "c": 4.798}, "sites": [["La", "2a", 0, 0, 0], ["La", "4g", 0.146, 0.2928, 0], ["La", "4h", 0.1963, 0.5681, 0.5], ["Sn", "4h", 0.0764, 0.829, 0.5], ["Si", "2c", 0, 0.5, 0]], "relaxed_in": "r²SCAN", "before_relaxation": {"source": "a calculated one from the Alexandria database", "space_group": "Pbam", "cell": {"a": 8.46, "b": 12.921, "c": 4.812}, "sites": [["La", "2a", 0, 0, 0], ["La", "4g", 0.1497, 0.2903, 0], ["La", "4h", 0.1933, 0.5661, 0.5], ["Sn", "4h", 0.0745, 0.8278, 0.5], ["Si", "2c", 0, 0.5, 0]]}}, "notes_on_the_results": {"notes": ["The crystal lies 19 meV per atom above another structure of this formula, one built by analogy with a form of La₅TcSn₂, in space group Pnma. That structure has a formation energy of −0.807 eV per atom and 33.1 Å³ per atom, and is listed with 32 atoms in its primitive cell. On its own mesh of k-points, that structure's gap is zero in r²SCAN.", "The relaxed crystal is itself among the listed phases, one from Alexandria.", "The magnetic order is undecided, since the lowest states are too close to rank with confidence."]}, "run_times": {"relaxation_and_ground_state": ["The learned potential PET-MAD, first guess at the structure, which DFT may not use (16 atoms): 10 s on 4 vCPUs (AMD EPYC).", "r²SCAN single point, 2 runs (16 atoms): 17 s (60 k-points, light settings) and 40 s (24 k-points, spin-polarised) on 4 vCPUs (AMD EPYC).", "r²SCAN single point, 23 runs (spin-polarised): from 21 s (16 atoms, 60 k-points, light settings) to 84 s (32 atoms, 45 k-points, light settings) on 16 vCPUs, summing to 16 min.", "r²SCAN relaxation, 5 runs (spin-polarised): from 42 s (16 atoms, 72 k-points, 5 steps) to 5.4 min (32 atoms, 48 k-points, 6 steps) on 16 vCPUs (AMD EPYC), summing to 12 min.", "r²SCAN single point with band energies (16 atoms, 192 k-points, bands at 114 k-points, spin-polarised): 97 s on 16 vCPUs (AMD EPYC).", "r²SCAN single point with density of states (16 atoms, 54 k-points, 432-point k-mesh for the density of states, spin-polarised): 39 s on 16 vCPUs (AMD EPYC).", "r²SCAN+SOC single point with density of states (16 atoms, 54 k-points, 432-point k-mesh for the density of states): 4.0 min on 16 vCPUs (AMD EPYC).", "Together these used 9.3 vCPU-hours."]}}